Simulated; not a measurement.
{"material": "amorphous Ti₀.₆Ba₀.₄O₁.₆ on 4H-SiC", "family": "amorphous insulators on GaN and silicon carbide", "design": {"channel": "4H-SiC", "host": "Ti", "guest": "Ba", "share": 0.4, "nitrogen": 0}, "what": "one cell of amorphous Ti₀.₆Ba₀.₄O₁.₆", "formula": "Ba15Ti23O61", "method": "Quenched from the melt with the learned potential PET-MAD, which also gave the vibrations, and relaxed with its cell in r²SCAN (our DFT code). The gap with vibrations is from one snapshot, so its difference from the gap at rest is noisy. A gap is at Γ. It passes over one filled level for every 20 anions, and up to as many empty ones that are spread over fewer than ten atoms. The optical permittivity is from r²SCAN in VASP.", "check_against_measurements": {"summary": "Barriers for holes were compared with 18 photoemission values from three groups, mostly of simple oxides on GaN. A change of insulator within one group's values was 0.63 eV off, against 1.03 eV for predicting no change, but among the metal oxides alone it was hardly better than predicting no change. Barriers for electrons failed the same check (1.6 eV off, no better than no change), and oxynitrides, the interface's own dipole and the other properties are unchecked.", "properties": {"barrier for holes": {"bar": "missed, with an error in a change of 0.63 eV, where 0.5 was allowed and predicting no change gives 1.03", "least_change_taken_as_resolved": "0.65 eV"}}, "failed": {"barrier for electrons": "an error in a change of 1.63 eV, against a bar of 0.50 and 1.60 for predicting no change"}}, "known_limit": "Against 12 measured cases on GaN and SiC, ten of this method's conduction edges were within about 0.8 eV, as often high as low. MgO's was about 3 eV too low, and that of an oxide of Al and Ti 1.5 eV too high. So a change in the barrier for electrons between insulators was no better than predicting none.", "caveats": ["By our own rule, a cell is partly crystallised if its cations' strongest Bragg peak is over half a perfect crystal's. Glassy ones have 0.15 to 0.4 of it, and some lie between.", "The hybrid's gaps of these glasses can miss those of real films by about 2 eV either way. Silica's is 9.9 eV against a measured 8.9 (Afanas'ev and Stesmans, 2000), and MgO's barriers on GaN are 2.3 eV for holes and 0.1 for electrons, against a measured 1.2 and 2.8 (Supardan and colleagues, 2019)."], "quench_ps": 14.1, "partly_crystallised": false, "density_g_cm3": 4.259, "optical_permittivity_zz": 3.701, "gap_ev": {"r2scan": 3.927, "hse06": 5.169, "dielectric_dependent_pbe0": 6.142, "dielectric_dependent_pbe0_with_vibrations": 5.747}, "cations": {"Ba": {"anions_around": 6.733, "median_bond_angstrom": 2.753}, "Ti": {"anions_around": 4.957, "median_bond_angstrom": 1.902}}, "largest_force_left_ev_angstrom": 0.039, "structure_from_learned_potential": {"lattice_angstrom": [[11.715, 0.0, 0.0], [0.0, 11.715, 0.0], [0.0, 0.0, 11.715]], "sites_fractional": [["O", 0.3998, 0.4676, 0.1199], ["Ti", 0.6465, 0.2609, 0.9242], ["O", 0.8025, 0.2708, 0.9197], ["O", 0.7251, 0.6234, 0.7578], ["Ti", 0.687, 0.6156, 0.4317], ["Ti", 0.0316, 0.8258, 0.9997], ["O", 0.2012, 0.8006, 0.2669], ["Ti", 0.1087, 0.8087, 0.7468], ["O", 0.4992, 0.6133, 0.9368], ["O", 0.3475, 0.5911, 0.7195], ["Ba", 0.7086, 0.7064, 0.9775], ["O", 0.8877, 0.0436, 0.7513], ["O", 0.7314, 0.8625, 0.7443], ["O", 0.3597, 0.1941, 0.2503], ["O", 0.9707, 0.4653, 0.981], ["Ba", 0.3921, 0.3425, 0.4361], ["Ba", 0.3668, 0.7719, 0.8834], ["Ti", 0.4977, 0.2116, 0.1608], ["O", 0.3921, 0.3899, 0.9213], ["Ti", 0.2228, 0.9167, 0.1412], ["O", 0.8722, 0.8674, 0.9421], ["O", 0.9322, 0.3854, 0.7323], ["Ti", 0.5716, 0.0079, 0.0461], ["Ba", 0.7331, 0.1965, 0.3615], ["O", 0.0349, 0.2346, 0.8862], ["O", 0.6775, 0.0973, 0.9849], ["O", 0.584, 0.3127, 0.0695], ["O", 0.1072, 0.2238, 0.2852], ["O", 0.06, 0.9104, 0.8506], ["Ti", 0.5214, 0.4766, 0.9968], ["Ti", 0.5785, 0.9366, 0.7586], ["O", 0.7649, 0.7354, 0.5406], ["Ba", 0.536, 0.4508, 0.7075], ["O", 0.6267, 0.5373, 0.1055], ["O", 0.1983, 0.0674, 0.0726], ["O", 0.2979, 0.552, 0.4066], ["O", 0.1024, 0.6804, 0.8355], ["O", 0.4536, 0.1181, 0.0324], ["O", 0.6315, 0.0417, 0.6416], ["Ti", 0.5285, 0.1573, 0.6486], ["Ti", 0.015, 0.0902, 0.329], ["Ba", 0.9633, 0.7264, 0.2682], ["Ba", 0.9905, 0.3929, 0.205], ["O", 0.1371, 0.7364, 0.474], ["O", 0.6847, 0.9625, 0.3686], ["O", 0.9867, 0.6819, 0.0435], ["Ti", 0.243, 0.4826, 0.7228], ["O", 0.4306, 0.0167, 0.7461], ["Ti", 0.6348, 0.4337, 0.2255], ["Ti", 0.9357, 0.3467, 0.8772], ["O", 0.2029, 0.0889, 0.6907], ["O", 0.5257, 0.807, 0.6961], ["O", 0.6324, 0.8772, 0.1316], ["O", 0.315, 0.3604, 0.6739], ["O", 0.9067, 0.1184, 0.2307], ["O", 0.1833, 0.4672, 0.8767], ["O", 0.9459, 0.1405, 0.4556], ["Ti", 0.218, 0.1702, 0.1889], ["Ba", 0.4367, 0.0054, 0.3559], ["O", 0.1819, 0.5511, 0.0789], ["O", 0.5509, 0.3081, 0.2857], ["O", 0.2194, 0.298, 0.0849], ["Ba", 0.8273, 0.9473, 0.5292], ["O", 0.252, 0.851, 0.7009], ["O", 0.139, 0.5182, 0.6019], ["Ti", 0.1618, 0.8796, 0.3944], ["O", 0.631, 0.417, 0.8931], ["Ba", 0.9154, 0.5759, 0.6291], ["Ti", 0.668, 0.7197, 0.6602], ["O", 0.0481, 0.5382, 0.358], ["Ti", 0.6481, 0.8404, 0.2858], ["O", 0.4008, 0.1149, 0.5529], ["O", 0.5714, 0.271, 0.5592], ["O", 0.5559, 0.9106, 0.9131], ["Ti", 0.8856, 0.9019, 0.7896], ["O", 0.0203, 0.9055, 0.1243], ["Ba", 0.9051, 0.0864, 0.0118], ["O", 0.515, 0.7933, 0.3479], ["Ti", 0.3093, 0.0052, 0.6368], ["O", 0.5819, 0.6215, 0.5624], ["O", 0.9686, 0.8149, 0.6747], ["O", 0.0126, 0.9278, 0.3891], ["O", 0.371, 0.9063, 0.1423], ["O", 0.2777, 0.9281, 0.4913], ["Ti", 0.1558, 0.5799, 0.4554], ["Ba", 0.3843, 0.7214, 0.5425], ["Ti", 0.2813, 0.4275, 0.0256], ["Ba", 0.0223, 0.2, 0.6546], ["O", 0.1873, 0.021, 0.2872], ["Ba", 0.3877, 0.6625, 0.218], ["O", 0.7749, 0.3851, 0.2441], ["O", 0.7878, 0.5163, 0.4628], ["O", 0.1934, 0.8171, 0.018], ["O", 0.5841, 0.0951, 0.2014], ["O", 0.5575, 0.2206, 0.7971], ["Ba", 0.2905, 0.1764, 0.8837], ["O", 0.746, 0.7191, 0.3081], ["Ti", 0.0834, 0.5714, 0.9624], ["O", 0.5836, 0.5339, 0.3371]]}, "structure_after_r2scan": {"lattice_angstrom": [[11.646, 0.019, 0.243], [0.019, 11.857, 0.033], [0.243, 0.033, 11.685]], "sites_fractional": [["O", 0.3999, 0.4617, 0.1255], ["Ti", 0.6441, 0.2603, 0.9194], ["O", 0.8012, 0.2688, 0.9186], ["O", 0.7225, 0.6229, 0.7594], ["Ti", 0.6949, 0.6154, 0.431], ["Ti", 0.0321, 0.825, 0.0007], ["O", 0.206, 0.8078, 0.2629], ["Ti", 0.11, 0.8062, 0.7456], ["O", 0.4968, 0.6166, 0.9572], ["O", 0.3533, 0.5914, 0.7191], ["Ba", 0.7056, 0.7091, 0.9829], ["O", 0.8864, 0.0386, 0.7557], ["O", 0.7316, 0.8594, 0.7457], ["O", 0.3526, 0.1978, 0.2532], ["O", 0.9714, 0.4651, 0.9844], ["Ba", 0.3929, 0.3454, 0.4373], ["Ba", 0.3668, 0.7658, 0.8785], ["Ti", 0.4924, 0.2134, 0.1588], ["O", 0.3967, 0.3952, 0.9213], ["Ti", 0.2249, 0.9214, 0.1353], ["O", 0.8714, 0.8626, 0.9453], ["O", 0.9398, 0.3851, 0.7365], ["Ti", 0.5614, 0.0081, 0.0453], ["Ba", 0.7235, 0.1884, 0.3618], ["O", 0.0346, 0.2331, 0.8895], ["O", 0.6692, 0.0929, 0.9754], ["O", 0.5851, 0.3101, 0.0652], ["O", 0.0913, 0.2206, 0.2768], ["O", 0.0604, 0.9071, 0.8494], ["Ti", 0.5249, 0.4747, 0.9999], ["Ti", 0.5773, 0.9364, 0.76], ["O", 0.7706, 0.7337, 0.5405], ["Ba", 0.5396, 0.4472, 0.7032], ["O", 0.6341, 0.529, 0.1052], ["O", 0.1976, 0.0704, 0.0705], ["O", 0.3075, 0.5592, 0.4031], ["O", 0.1059, 0.6799, 0.8368], ["O", 0.4483, 0.1259, 0.0324], ["O", 0.6361, 0.0423, 0.6445], ["Ti", 0.5302, 0.1557, 0.6472], ["Ti", 0.0072, 0.0854, 0.3295], ["Ba", 0.9659, 0.7297, 0.2744], ["Ba", 0.9933, 0.4024, 0.2115], ["O", 0.1428, 0.7404, 0.4726], ["O", 0.6729, 0.9591, 0.3719], ["O", 0.9913, 0.6817, 0.0495], ["Ti", 0.2458, 0.4864, 0.7217], ["O", 0.4296, 0.0159, 0.7464], ["Ti", 0.6393, 0.4295, 0.2281], ["Ti", 0.9374, 0.3464, 0.8822], ["O", 0.2027, 0.0913, 0.6934], ["O", 0.5268, 0.8088, 0.6947], ["O", 0.6307, 0.8812, 0.1311], ["O", 0.319, 0.3654, 0.6709], ["O", 0.8953, 0.0981, 0.2365], ["O", 0.1863, 0.4679, 0.8772], ["O", 0.9367, 0.1372, 0.458], ["Ti", 0.2136, 0.17, 0.1881], ["Ba", 0.4308, 0.007, 0.3505], ["O", 0.1839, 0.5521, 0.0791], ["O", 0.5481, 0.3072, 0.2832], ["O", 0.2189, 0.2997, 0.0856], ["Ba", 0.821, 0.9457, 0.5308], ["O", 0.2548, 0.8513, 0.6992], ["O", 0.1447, 0.5266, 0.6033], ["Ti", 0.1628, 0.8836, 0.3937], ["O", 0.6307, 0.4153, 0.8877], ["Ba", 0.9174, 0.5738, 0.631], ["Ti", 0.669, 0.7187, 0.6614], ["O", 0.057, 0.5435, 0.3613], ["Ti", 0.6439, 0.8409, 0.2845], ["O", 0.4052, 0.1131, 0.5523], ["O", 0.5761, 0.2668, 0.5544], ["O", 0.5486, 0.9081, 0.914], ["Ti", 0.885, 0.8975, 0.7916], ["O", 0.0185, 0.9049, 0.1244], ["Ba", 0.8962, 0.0836, 0.0138], ["O", 0.506, 0.7929, 0.3414], ["Ti", 0.3096, 0.0061, 0.638], ["O", 0.5863, 0.6218, 0.5632], ["O", 0.9702, 0.811, 0.6759], ["O", 0.0109, 0.9257, 0.3925], ["O", 0.3755, 0.9161, 0.1305], ["O", 0.2727, 0.9345, 0.4916], ["Ti", 0.1636, 0.5862, 0.4551], ["Ba", 0.3897, 0.7253, 0.5394], ["Ti", 0.2841, 0.429, 0.0294], ["Ba", 0.0156, 0.1935, 0.6581], ["O", 0.1854, 0.0235, 0.2857], ["Ba", 0.3863, 0.665, 0.2076], ["O", 0.7777, 0.3742, 0.244], ["O", 0.8025, 0.5222, 0.4569], ["O", 0.1963, 0.8221, 0.0154], ["O", 0.5779, 0.0966, 0.1972], ["O", 0.554, 0.2219, 0.7933], ["Ba", 0.2896, 0.1839, 0.8815], ["O", 0.7442, 0.7214, 0.3058], ["Ti", 0.0848, 0.5708, 0.9637], ["O", 0.5947, 0.5272, 0.3438]]}, "run_times": ["r²SCAN and HSE06 on the channel's crystal in our DFT code (8 atoms): 8 s on 16 vCPUs (Intel Xeon).", "melt, quench and vibrations of the glass with PET-MAD, 6 runs (99 atoms): 2,505 to 2,643 s each on 4 vCPUs (AMD EPYC).", "r²SCAN relaxation of the glass in our DFT code, 6 runs (99 atoms): 275 to 1,051 s each on 16 vCPUs (Intel Xeon).", "levels of the glass in our DFT code, once with HSE06 and twice with dielectric-dependent PBE0, 6 runs (99 atoms): 404 to 877 s each on 16 vCPUs (Intel Xeon).", "melt and quench of the insulator on the channel with PET-MAD, 10 runs (271 atoms): 1,144 to 1,421 s each on 16 vCPUs (AMD EPYC).", "r²SCAN relaxation of the stack in our DFT code, 10 runs (367 atoms): 264 to 917 s each on 16 vCPUs (Intel Xeon)."]}